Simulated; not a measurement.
{"formula": "Mn3Pt12Au", "space_group": "P4/mmm", "property": "magnetic ground state among collinear orders", "method": {"name": "r²SCAN", "program": "dft", "known_error": "On metals of V to Ni other than oxides and halides in our tests, it told rightly whether a magnet has a net moment or is an antiferromagnet in 82 of 96, made strong magnets' net moments 14% too large on average, and gave moments to 13 of 22 that have no magnetic order. Its competing phases and elements may have used any of our builds. Put on one zero, their energies agreed within 0.13 meV per atom in nine of ten, but about one magnetic run in fifty ended in another state."}, "notes": ["The moments are spins alone, and a site's is that within a sphere whose radius is about 0.4 of its atom's shortest bond.", "A label such as Mn1 counts that element's sites, in the structure's order.", "The values with spin–orbit coupling rest on a further run, with no atom moved and the spins started along c. All the others leave it out.", "Plain r²SCAN's moments in the antiferromagnetic metals that we tested were about right where the measured ones are large, but 1 to 2 μB too high where those are about 2 μB or less. Plain r²SCAN also gives moments, small or large, to many metals that have no magnetic order."], "caution": "Some of these results are doubtful; see the notes after them.", "values": {"magnetic_order": "antiferromagnetic", "kind_of_order_is_decided_in_this_method": false, "net_moment_μB_per_formula_unit": 0.0, "site_moments_μB": {"Mn1": [4.09, -4.09], "Mn2": [4.05, -4.05], "Pt1": [0.2, -0.2], "Pt3": [0.25, -0.25], "Pt4": [0.23, -0.23], "Pt5": [0.15, -0.15]}, "with_spin_orbit": {"sizes_of_spin_moments_μB": {"Mn": 4.05, "Pt": {"from": 0.0, "to": 0.22}}}, "without_it_on_the_same_k_points": {"sizes_of_spin_moments_μB": {"Mn": 4.07, "Pt": {"from": 0.0, "to": 0.24}}}, "list_of_orders": [{"order": "the ground state's order (spins opposed in none of the Mn1–Mn1 pairs at 3.91 Å, none of the Mn1–Mn2 pairs at 3.92 Å and all of the Mn2–Mn2 pairs at 8.00 Å)", "energy_meV_per_magnetic_atom": -2.4}, {"order": "parallel spins", "energy_meV_per_magnetic_atom": 0}, {"order": "spins opposed in none of the Mn1–Mn1 pairs at 3.91 Å, half of the Mn1–Mn2 pairs at 3.92 Å and all of the Mn2–Mn2 pairs at 8.00 Å", "energy_meV_per_magnetic_atom": 9.0}, {"order": "spins opposed in all of the Mn1–Mn1 pairs at 3.91 Å, none of the Mn1–Mn2 pairs at 3.92 Å and none of the Mn2–Mn2 pairs at 8.00 Å", "energy_meV_per_magnetic_atom": 53}]}, "structure": {"cell": {"a": 3.921, "c": 15.783}, "sites": [["Mn", "1a", 0, 0, 0], ["Mn", "2g", 0, 0, 0.2474], ["Pt", "1c", 0.5, 0.5, 0], ["Pt", "1d", 0.5, 0.5, 0.5], ["Pt", "2h", 0.5, 0.5, 0.2465], ["Pt", "4i", 0, 0.5, 0.1234], ["Pt", "4i", 0, 0.5, 0.3691], ["Au", "1b", 0, 0, 0.5]], "relaxed_in": "r²SCAN", "starting_structure": "a calculated one from the Alexandria database"}, "ground_state": {"method": "r²SCAN", "program": "dft", "energy_above_hull_meV_per_atom": 17}, "notes_on_the_results": {"notes": ["By their coarse meshes of k-points, the list's energies can be several meV off.", "The magnetic order is undecided, since the lowest states are too close to rank with confidence. One of them has a net moment of 14.1 μB per formula unit, and the values are for another. Spins are parallel out to 7.84 Å, and opposed in all of the Mn2–Mn2 pairs at 7.97 Å and in none at 8.74 Å. The spins form (001) layers 3.9 to 8.0 Å apart, three up and three down.", "This is the lowest state found from 15 collinear starts. The list's distances and energies, per Mn, are from rougher runs with fewer k-points, on the structure relaxed from parallel spins. With the two compared states relaxed and with the full k-points, this state lies 0.7 meV per Mn below parallel spins. The list leaves out further states, from +17.7 up."]}}